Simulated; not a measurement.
{"formula": "Sr2YFe2AlO7", "space_group": "Ima2", "property": "barrier to an ion's migration", "of": {"ion": "Sr", "charge": 2, "mechanism": "vacancy", "path": "the easiest"}, "method": {"name": "r²SCAN+U (U = 2.5 eV on Fe) in a supercell, on paths from nudged elastic bands in the learned potential PET-OMat", "program": "The DFT code, with UPET 0.3.1 and ASE 3.30 for the paths", "known_error": "For doubly charged ions in magnets we have compared only two barriers with measurements, and r²SCAN+U was within the measured range for Co in CoO, and 0.4 eV above it for Ni in NiO, where half of that came from a saddle that ended in a higher electronic state."}, "notes": ["The barrier is the least energy, above the lowest form of one isolated vacancy, at which the hops that were found join into an endless path. The energy to make the vacancy, its binding to other defects, and zero-point motion are left out.", "The supercell has 104 atoms and repeats every 8.0 Å, with the crystal's lattice held. The vacancy is made by removing Sr²⁺, against a uniform background charge, so no polaron goes with it.", "The potential's own figures come from structures that the learned potential PET-OMat relaxed and DFT didn't. The potential was trained on PBE, and has no notion of charge.", "Within one search, any second potential only recalculates the energies, with no atom moved, and its figures aren't given here.", "The search follows a limited number of forms and hops, and can miss a lower path.", "Fixed settings of the search for hops, unless a run says otherwise: BFGS relaxes the defect's forms to 0.015 eV/Å or for 150 steps, whichever comes first. Each hop is first relaxed halfway along, in up to 5 of the roomiest ways past the atoms in between. Only hops that may bear on a barrier, and a few more, get a band, by one of those ways. Another way gets one only if its middle lies below that band's top, so a lower way can be missed. A band starts with 5 to 9 images between its ends, and has springs of 1 eV/Å² and the improved tangent. FIRE moves it to 0.3 eV/Å or for 25 steps, and then, with its top image climbing and looser limits for the others, to 0.04 eV/Å or for 80 steps. A band that passes a resting place is split there. A top image that hasn't settled is then moved on its own, by BFGS. A hop is given up if its ends relax to other places, if over 0.12 eV/Å is left on its top image, or if an atom jumps over 2.2 Å between images. In a larger cell BFGS relaxes each form and saddle to 0.01 eV/Å or for 110 steps, with a saddle kept from moving along its unstable mode, or along its band if none is found. It counts as lost there if its fastest atom's distance to one of its 4 nearest neighbours changes by over 0.3 Å. Any band still running 120 minutes into the search is stopped, and so is any relaxation at 180 minutes.", "Fixed settings of the denser bands in PET-OMat: up to 12 hops that still have no saddle, and may decide the easiest path or the barrier that was asked for, get such bands from two starts, and keep the lower. Those have 7 to 35 images between their ends, whatever number the run has set, and springs of 5 eV/Å². FIRE moves them whole for up to 250 steps, and only then do their top images climb, by BFGS. They are given up 220 minutes into the search, and in this potential the search's other two limits on time are 180 minutes longer than usual.", "Fixed settings of DFT's correction of a hop: it takes up to 10 quasi-Newton steps, which start from the potential's force constants and move no atom over 0.2 Å. They end once the next is predicted to change the energy by under 0.02 eV, or 0.06 after the last that is allowed, and that change is added. A saddle whose first forces reach 0.15 eV/Å (rms) is also tested by a step off it, if any step is left.", "The remaining notes are on the crystal's structure and ground state.", "In our tests on oxides, the gap in r²SCAN with a U missed measured ones by 0.5 eV on average, and was about as often too wide as too narrow.", "r²SCAN+U can choose the wrong magnetic order, or give one to a crystal that really has none."], "caution": "Some of these results are doubtful; see the notes after them.", "structure": {"cell": {"a": 21.856, "b": 5.763, "c": 5.529}, "sites": [["Sr", "8c", 0.1558, 0.0207, 0], ["Y", "4a", 0, 0, 0.0243], ["Fe", "8c", 0.0812, 0.5049, 1.0072], ["Al", "4b", 0.25, 0.5719, 0.0086], ["O", "4b", 0.25, 0.6803, 0.3119], ["O", "8c", 0.063, 0.2017, 0.7775], ["O", "8c", 0.0724, 0.7037, 0.7208], ["O", "8c", 0.1806, 0.0693, 0.4604]], "relaxed_in": "r²SCAN+U (U = 2.5 eV on Fe)", "starting_structure": "a calculated one from the Materials Project"}, "values": {"barrier_eV": 0.79, "path_crosses_the_crystal": "along c", "hops_calculated_in_DFT": [{"between": "two Sr sites", "length_Å": 3.82, "direction": "along ⟨011⟩", "saddle_above_the_lowest_form_eV": 0.79}], "neighbours_of_the_moving_ion": {"at_the_limiting_saddle": "4 O at 2.35 to 2.51 Å and 2 Al at 2.97 to 3.28 Å", "nearest_other_atom_there": "Fe at 2.99 Å", "nearest_O_when_it_is_on_its_lattice_site": "5 at 2.43 to 2.62 Å"}, "by_the_learned_potential_alone": {"barrier_without_size_correction_eV": null, "energies_along_the_limiting_hop_without_size_correction_eV": [0.01, 0.2, 0.47, 0.65, 1.1, 0.54, 0.26, 0.14, 0.0], "limiting_hop_bows_by_Å": 0.4}}, "ground_state": {"method": "r²SCAN+U", "program": "dft", "energy_above_hull_meV_per_atom": 62, "magnetic_order": "antiferromagnetic"}, "notes_on_the_results": {"notes": ["Those differ slightly, which adds to the error of any difference between the runs, and can by itself fail a check.", "The barrier isn't corrected for the strain between the defect and its periodic copies, which is often worth 0.1 eV. The potential's correction, from a cell of 312 atoms (11.5 Å), wasn't applied, since the potential misses r²SCAN+U's energy for a form or saddle here by over 0.2 eV. With the larger cell's energies, the potential's own barrier would go from 1.10 to 0.69 eV. No elastic band was run there, and its forms and saddles were only relaxed again, so one of them may have turned into another. By a sum over point charges, the charge's interaction with its copies makes the barrier too high by about 2.9 eV divided by the static permittivity, which wasn't calculated.", "The supercell's net moment is 0.0 μB with the vacancy at rest, and 0.0 at the saddle. Each was started from one pattern of spins, and other states of the spins or orbitals, which weren't searched, could shift the barrier.", "On the potential's vacancy and saddle, r²SCAN+U found forces of 0.48 eV/Å (rms). Relaxing them in r²SCAN+U moved atoms by up to 0.32 Å. That took 5 steps for the vacancy and 5 steps for the saddle.", "Of 3 candidate hops, the potential has a finished band for each. With no correction for the cell's size, it has the limiting hop's top at 1.10 eV. The lowest hops that this calculation left to the potential are one of 4.12 Å along a, with its top at 1.15 eV; one of 4.17 Å along ⟨011⟩, at 2.17 eV.", "No barrier is given for all three directions, since Sr's sites don't join up in all three directions by hops of up to 5.5 Å, the longest that the search follows.", "The potential's own barrier has no value, since the top of a hop that may decide the barrier changes from 1.10 to 0.69 eV between supercells of 104 and 312 atoms. Taken as they stand, its energies give 1.10 eV in this supercell. PET-OMat learned the oxides and fluorides of Fe with a Hubbard U. PET-OMat takes no spins as input, and learned mostly from parallel ones.", "The remaining notes are on the crystal's structure and ground state.", "The lowest calculated mixture of competing phases rests on the fitted energy of Fe, with which that metal's compounds are usually off by 0.1 eV for each of its atoms, and seldom by over 0.3. Alloys and other metal-rich compounds of Fe are left out in r²SCAN+U, and one of them might lower the mixture."]}, "run_times": {"this_property": ["The learned potential PET-OMat, relaxations and nudged elastic bands for a vacancy's hops, then single points of the smaller cell in MACE-MPA-0 (103 atoms, at least 3 paths, minima and saddles relaxed again with 311 atoms): 7.3 min on 16 vCPUs (AMD EPYC).", "The learned potential PET-OMat, finite-difference Hessian to precondition DFT's steps, 2 runs (103 atoms): 97 s to 1.7 min each on 4 vCPUs (AMD EPYC).", "r²SCAN+U single point, 7 runs (103 atoms, 1 k-point, spin-polarised, charged cell): 35 to 72 s each on 16 vCPUs, summing to 5.3 min.", "r²SCAN+U single point, 6 runs (103 atoms, 1 k-point, spin-polarised, charged cell): 3.3 to 6.5 min each on 16 vCPUs, summing to 26 min.", "Together these used 11 vCPU-hours."]}}